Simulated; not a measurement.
{"title": "Ta dissolved in β-W", "series": ["Guests in β-W, on the host's site", "Ta in elemental metals, on the host's site"], "method": "Plane-wave PAW DFT in our DFT code, in a neutral periodic cell of the ideal crystal, of fixed size, at 0 K, with no zero-point energy or spin–orbit coupling. The learned potential PET-OMat-S 1.0 proposed starting structures, and gives none of the values. r²SCAN relaxed them with quicker settings: a 2×2×2 k-mesh, a smearing of 0.2 eV, coarser grids, larger cores for a host's late metals, and plane waves that fade out around 390 eV. r²SCAN's energies are single points at those structures, on a 5×5×5 mesh (interpolated from a coarser one) with that cutoff at 390 eV and a search for lower electronic and magnetic states, and are extrapolated from a smearing of 0.1 eV to none. PBEsol, RPBE and optB86b-vdW gave single points on the coarse mesh, with spin only where r²SCAN has moments and with those structures stretched to each one's own lattice, and take r²SCAN's correction for the mesh. Tantalum has 13 valence electrons.", "definitions": "A solution energy is that of putting one guest atom in the crystal, and is positive where that costs energy. The guest comes from body-centred cubic Ta. A removed host atom joins the host. A relaxation volume is by how much the defect would swell a free crystal, from the cell's pressure. The strain energy is roughly what that swelling would take off the solution energy, and hasn't been taken off. A route's highest saddle includes the making of any vacancy, and so is its activation energy in equilibrium, along its easiest direction. Routes and sites that aren't listed aren't compared, and may be lower.", "known_errors": "These solution energies haven't been checked against measurements. In metals, solutes' activation energies by vacancies were on average 6% off the measured ones, and their differences 74%. That misses our mark for the differences. In tests, a final mesh 1.6 times as dense moved 9 solution energies by 0.03 eV on average (0.9% of their size, and 0.06 eV at most). Cells of twice the size moved 15 solution energies by 0.05 eV on average (1.4% of their size, and 0.19 eV at most). VASP in our DFT code's place moved 9 solution energies by 0.01 eV on average (0.3% of their size, and 0.03 eV at most).", "host": {"name": "β-W", "structure": "A15 (the β phase)", "space_group": "Pm-3n (223)", "r²SCAN lattice constants, Å": [5.054, 5.054, 5.054], "r²SCAN bulk modulus, GPa": 314, "supercell": "128 sites, at least 14.29 Å from their images"}, "sites": {"on the W site": {"solution energy, eV": {"r²SCAN": -0.3, "PBEsol": -0.25, "RPBE": -0.26, "optB86b-vdW": -0.25}, "agreement": "r²SCAN, PBEsol, RPBE and optB86b-vdW put it from -0.30 to -0.25 eV, a spread of 17% of r²SCAN's value.", "in r²SCAN": {"guest's nearest atoms' distances, Å": {"W": [2.55, 2.56, 2.85, 2.85, 2.85, 2.85, 3.09, 3.09, 3.1, 3.1, 3.1, 3.1, 3.1, 3.1]}, "guest's Bader charge, e": 0.88, "guest's Bader volume, Å³": 13.8, "guest's moment, μB": 0.0, "relaxation volume, Å³": 1.8, "those distances in the perfect crystal, Å": {"W": [2.53, 2.53, 2.83, 2.83, 2.83, 2.83, 3.09, 3.09, 3.09, 3.09, 3.09, 3.09, 3.09, 3.09]}, "guest's distance from the site, Å": 0.0, "largest move of a host atom, Å": 0.03, "strain energy of the fixed cell, eV": 0.0, "atoms around the guest (x y z from it, Å)": "W -2.55 0.00 0.00; W 2.56 0.00 0.00; W -1.27 0.00 2.55; W -1.27 0.00 -2.55; W 1.28 2.54 0.00; W 1.28 -2.55 0.00; W -1.26 2.53 1.26; W -1.26 2.53 -1.27; W -1.26 -2.53 1.26; W 1.26 1.26 2.53; W -1.26 -2.53 -1.27; W 1.26 -1.27 2.53; W 1.26 -1.27 -2.53; W 1.26 1.27 -2.53", "each Wyckoff site's energy over the lowest, with the quicker settings, eV": [["2a", 0.34], ["6c", 0.0]]}}}, "compared": {"each route's highest saddle over the guest on its lowest site, eV": {"by vacancies": {"r²SCAN": 6.91, "PBEsol": 6.69, "RPBE": 6.4, "optB86b-vdW": 6.5}}}, "run_times": ["r²SCAN relaxation of the perfect supercell, in our DFT code (128 atoms): 149 s on 16 vCPUs (AMD EPYC).", "r²SCAN single points at the full cutoff, on the fine mesh with a search for lower electronic states, and on the coarse mesh, in our DFT code (128 atoms): 1,585 s on 16 vCPUs (AMD EPYC).", "single points in PBEsol, RPBE, optB86b-vdW, in our DFT code (128 atoms): 244 s on 8 vCPUs (AMD EPYC).", "relaxations of a reference crystal or molecule in each functional, in our DFT code, 6 runs (1 to 8 atoms): 4 to 27 s each on 8 vCPUs (AMD EPYC, Intel Xeon).", "a search for single sites' forms with the learned potential PET-OMat-S 1.0, which only proposes structures (128 atoms): 133 s on 4 vCPUs (AMD EPYC).", "r²SCAN relaxations of one site, in our DFT code (128 atoms): 604 s on 8 vCPUs (AMD EPYC).", "r²SCAN single points at the full cutoff, on the fine mesh with a search for lower electronic states, and on the coarse mesh, in our DFT code (128 atoms): 48 s on one H100.", "single points in PBEsol, RPBE, optB86b-vdW, in our DFT code (128 atoms): 16 s on one H100."]}